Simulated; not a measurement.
{"formula": "Mg6ZnSb", "space_group": "Amm2", "property": "Mössbauer parameters", "of": {"nucleus": "121Sb"}, "method": {"name": "r²SCAN", "program": "dft", "known_error": "In our tests its isomer shifts missed 16 measured ones by 0.5 mm/s on average, and its quadrupole couplings missed 83 measured ones of various elements, three of them Sb's, by 10% in the median."}, "notes": ["The parameters are for atoms at rest. Velocities are for the γ ray of 37.13 keV. The coupling is eQVzz, for the ground level's tabulated quadrupole moment Q of −543 mb (Stone, IAEA, INDC(NDS)-0833, 2021).", "The isomer shift is against InSb, from the density at the nucleus by a straight line that is fitted to the measured shifts of 16 sites. In our tests that line put InSb itself at +0.47 mm/s, and not at zero. How well it ranks similar crystals hasn't been tested.", "Spin–orbit coupling is left out, which can move the gradients at and beside Sb. In our tests it moved some heavy elements' by next to nothing, and Bi's in Bi₂Se₃ by over half."], "caution": "The crystal's structure or ground state is in some doubt; see the notes after the results.", "structure": {"cell": {"a": 5.147, "b": 6.131, "c": 10.945}, "sites": [["Mg", "2a", 0, 0, 0], ["Mg", "2b", 0.5, 0, 0.1711], ["Mg", "4d", 0, 0.2508, 0.2463], ["Mg", "4e", 0.5, 0.243, 0.4277], ["Zn", "2a", 0, 0, 0.4662], ["Sb", "2b", 0.5, 0, 0.678]], "relaxed_in": "r²SCAN", "starting_structure": "a calculated one from the Alexandria database"}, "values": {"sites": {"Sb": {"isomer_shift_mm_per_s": -0.83, "quadrupole_coupling_mm_per_s": -3.2, "Vzz_1e21_V_per_m2": 7.31, "asymmetry": 0.66, "Vzz_axis": "along a"}}}, "ground_state": {"method": "r²SCAN", "program": "dft", "energy_above_hull_meV_per_atom": 141, "magnetic_order": "none"}, "notes_on_the_results": {"notes": ["By Löwdin's projections, Sb's valence shell holds 1.91 s and 4.69 p electrons, of which the p orbital along the axis of Vzz holds 1.51 electrons, and the two across it 1.59 each on average. These counts move charge from anions to cations, so they compare only between sites with like neighbours, and to about 0.03 electron. In our tests an imbalance of under 0.2 electron followed the gradient poorly. In a few test crystals an s electron was worth about −19 mm/s of shift, and a p electron +1.", "The remaining notes are on the crystal's structure and ground state.", "Learned potentials relaxed some other structures of this formula and put them higher, and DFT didn't calculate them, so one may still be lower."]}, "run_times": {"this_property": ["r²SCAN single point with electric field gradients, 2 runs (8 atoms): 10 s (1,152 k-points) and 22 s (2,400 k-points) on 16 vCPUs (AMD EPYC).", "r²SCAN single point (8 atoms, 504 k-points): 32 s on 4 vCPUs (AMD EPYC).", "Together these used 11 vCPU-minutes."]}}